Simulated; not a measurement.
{"formula": "ZnGa2S4", "space_group": "I-4", "property": "an insulator's gap by GW with its levels iterated, and r²SCAN's screening held", "method": {"name": "evGW₀, starting from the crystal as relaxed in r²SCAN", "program": "VASP 6.6.1; our DFT code", "as_run": ["evGW₀, by VASP on top of our DFT code's G₀W₀, on the structure that r²SCAN relaxed in our DFT code, without spin–orbit coupling or phonons. The levels in G are iterated, while the orbitals and the screening stay r²SCAN's."], "by_quantity": ["band gap, least direct gap: evGW₀"], "in_general": "The quasiparticle levels are put back into the Green's function until they reproduce themselves, while the orbitals and the screening stay r²SCAN's. That suits s and p semiconductors, and fails where r²SCAN's bands are poor. Spin–orbit coupling and phonons are left out. On nine simple solids it missed measured gaps, with phonons' effect removed, by 0.1 eV on average and 0.4 at worst. Our DFT code calculates the first step and VASP the further cycles. Our own scripts extrapolate the first step in plane waves and k-points, add the cycles' change, and interpolate onto denser bands."}, "notes": ["evGW₀, by VASP on top of our DFT code's G₀W₀, on the structure that r²SCAN relaxed in our DFT code, without spin–orbit coupling or phonons. The levels in G are iterated, while the orbitals and the screening stay r²SCAN's."], "caution": "Some of these results are doubtful; see the notes after them.", "structure": {"cell": {"a": 5.311, "c": 10.399}, "sites": [["Zn", "2a", 0, 0, 0], ["Ga", "2b", 0, 0, 0.5], ["Ga", "2c", 0, 0.5, 0.25], ["S", "8g", 0.241, 0.2503, 0.6301]], "relaxed_in": "r²SCAN", "starting_structure": "a calculated one from the Materials Project"}, "values": {"band_gap_by_evGW₀_in_eV": 4.17, "least_direct_gap_by_evGW₀_in_eV": 4.17}, "notes_on_the_results": {"notes": ["Band gap by evGW₀: 4.17 eV, direct, at Γ. Other k-points, in another valley or along a flat band, lie so near an edge in energy that whether the gap is direct is too close to tell. Taken at face value, the valence band is 0.04 eV lower at a point near k = (0.17, 0, 0.33) than at Γ. Here k is in the reciprocal axes of the conventional cell.", "Between the two edge states r²SCAN gives a gap of 2.93 eV, one step of GW from it gives 3.99 and evGW₀ gives 4.17.", "One step keeps only the share Z of the correction, 0.78 at the top and 0.81 at the bottom, and iterating the levels restores part of the rest.", "Convergence: the first step is our DFT code's, extrapolated in its k-mesh and basis, with a remainder that is fitted to higher cutoffs in small cells. What the cycles add to it is VASP's, on 16 k-points with the screening cut off at 100 eV. The numerical error is about ±0.09 eV, its largest part from the first step's extrapolations."], "on_the_method": {"caveats": ["The numerical error is about ±0.09 eV, its largest part from the first step's extrapolations."], "uncertainty_of_the_calculation": {"band gap": "0.09 eV"}}}, "run_times": {"this_calculation": ["Our DFT code, G₀W₀@r²SCAN quasiparticle energies with their ground state, 6 runs (7 atoms): from 5 s (4 k-points, 364 bands, 100 eV screening cutoff) to 41 s (4 k-points, 1,439 bands, 260 eV screening cutoff) on 4 vCPUs (AMD EPYC), summing to 1.8 min.", "Our DFT code, r²SCAN single point with band energies (7 atoms, 75 k-points, bands at 4 k-points): 5 s on 4 vCPUs (Intel Xeon 6975P-C)."]}}